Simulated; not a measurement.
{"formula": "Ba3Sn2P4", "space_group": "C2/c", "property": "band gap", "method": {"name": "HSE06, without phonons or spin–orbit coupling, but for the values that name the coupling", "program": "dft", "known_error": "In our tests on 27 semiconductors to which it gave under 1 eV, HSE06 missed the measured gap by 0.2 eV on average."}, "notes": ["HSE06's band edges were sought on its k-mesh, at points where the ground state's bands lie at or near their edges, and where its own levels pointed to a narrower gap. So a place that symmetry doesn't fix is usually taken from those bands, and is only rough.", "The change that spin–orbit coupling makes to the gap is from HSE06 made self-consistent with it.", "Coordinates of k are in the reciprocal axes of the conventional cell."], "structure": {"cell": {"a": 15.941, "b": 8.82, "c": 8.134, "beta": 91.07}, "sites": [["Ba", "4e", 0, 0.0179, 0.25], ["Ba", "8f", 0.1284, 0.4047, 0.8824], ["Sn", "8f", 0.1827, 0.1434, 0.5131], ["P", "8f", 0.0473, 0.2745, 0.5129], ["P", "8f", 0.2186, 0.0754, 0.8223]], "relaxed_in": "r²SCAN+rVV10", "starting_structure": "a calculated one from the Alexandria database"}, "values": {"band_gap_eV": 0.44, "gap_type": "indirect, but nearly direct", "valence_top_at": "zone-boundary point k = (1, 0, 0)", "conduction_bottom_at": "near k = (0.8, 0, −0.12)", "least_direct_gap_eV": 0.46, "least_direct_gap_at": "near k = (0.85, 0, −0.1)", "band_gap_with_spin_orbit_eV": 0.44, "least_direct_gap_with_spin_orbit_eV": 0.46}, "ground_state": {"method": "r²SCAN+rVV10", "program": "dft", "energy_above_hull_meV_per_atom": 98, "band_gap_eV": 0.15, "band_gap_with_spin_orbit_eV": 0.15, "magnetic_order": "none"}, "notes_on_the_results": {"notes": ["At their nearest, the two edges' k-points lie 0.12 Å⁻¹ apart.", "The coupling changes the ground state's gap by at most a third, and on average narrows its direct gaps by under a third of the least one, so the bands are taken not to be inverted by it.", "The remaining notes are on the crystal's structure and ground state.", "The crystal lies 98 meV per atom above another structure of this formula, a measured one (COD 2101314) in space group P2_1/c."]}, "run_times": {"this_property": ["HSE06 single point with band energies, 6 runs (18 atoms): from 20 s (18 k-points, bands at 6 k-points) to 70 s (30 k-points, bands at 11 k-points) on 32 vCPUs (Intel Xeon), summing to 3.3 min.", "HSE06 single point with band energies, 3 runs (18 atoms, 9 k-points): from 22 s (bands at 9 k-points) to 40 s (bands at 6 k-points) on 16 vCPUs (Intel Xeon), summing to 95 s.", "HSE06+SOC single point with band energies, 3 runs (18 atoms, 18 k-points): from 95 s (bands at 3 k-points) to 3.2 min (bands at 10 k-points) on 32 vCPUs (Intel Xeon), summing to 8.0 min.", "Together these used 6.4 vCPU-hours."]}}